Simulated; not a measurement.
{"formula": "MgPdRh2O6", "space_group": "Cmmm", "property": "Bader charges", "method": {"name": "r²SCAN, with Bader's analysis of the density", "program": "our DFT code", "known_error": "In our tests on over 100 crystals, our DFT code's and VASP's mean charges of an element differed by 0.01 e in the median, and by about 0.3 e at most, in perchlorates, where our DFT code's match a calculation with all the electrons."}, "notes": ["Sites are numbered by element in the order of the structure's list, and are given only where an element's atoms differ by 0.05 e or more.", "A Bader charge is not an oxidation state: in a salt it's usually smaller, and in an alloy it also counts how the atoms share the space.", "Our own script averages the atoms' charges, and gives any maximum of the density on a bond between two like atoms of a non-metal or metalloid to those atoms.", "Electrons between the atoms, as in an electride, count as an atom's unless the density has a maximum there.", "The remaining notes are on the crystal's structure and ground state.", "Without a U, r²SCAN can turn an insulating oxide or halide with moments into a metal.", "r²SCAN can give a metal moments that are too large, or that the real one lacks, and can choose the wrong order."], "caution": "The crystal's structure or ground state is in some doubt; see the notes after the results.", "values": {"mean_charges_e": {"Mg": 1.77, "Pd": 1.05, "Rh": 1.61, "O": -1.01}, "charges_of_unlike_sites_e": {"O1": -1.14, "O2": -0.94}, "mean_basin_volumes_Å3": {"Mg": 5.3, "Pd": 14.7, "Rh": 11.3, "O": 11.2}}, "structure": {"cell": {"a": 7.107, "b": 9.916, "c": 3.11}, "sites": [["Mg", "2a", 0, 0, 0], ["Pd", "2b", 0.5, 0, 0], ["Rh", "4f", 0.25, 0.25, 0.5], ["O", "4j", 0, 0.1523, 0.5], ["O", "8p", 0.2018, 0.3683, 0]], "relaxed_in": "r²SCAN", "starting_structure": "a calculated one from the Open Quantum Materials Database"}, "ground_state": {"method": "r²SCAN", "program": "our DFT code", "energy_above_hull_meV_per_atom": 60, "magnetic_order": "ferromagnetic"}, "notes_on_the_results": {"notes": ["The remaining notes are on the crystal's structure and ground state.", "The ground state leaves out spin–orbit coupling, which is strong on Rh, and can change or remove the moments, and with them the order and any gap."]}, "run_times": {"this_property": ["Our DFT code, r²SCAN single point with Bader charges (10 atoms, 832 k-points, spin-polarised): 23 s on 16 vCPUs (AMD EPYC)."]}}